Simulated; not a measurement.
{"formula": "Li4TaNb3O12", "space_group": "R3", "property": "point defect", "of": {"defect": "Nb vacancy", "site": ["Nb", "3a", 0, 0, 0.8577]}, "method": {"name": "HSE06 supercell at one k-point, with the atoms relaxed from where r²SCAN left them after a search in PBEsol, and corrected for its size, with r²SCAN's changes of energy in a larger supercell of 220 atoms", "program": "VASP 6.6.1, with our DFT code for the band gap and the permittivities, and pydefect 0.10.1 for the correction", "known_error": "This sort of defect wasn't checked systematically, but donors' levels deeper than 0.1 eV were 0.3 eV from measured ones on average, and anion vacancies' 0.5 eV; those tests had no larger supercell and no relaxation in the hybrid."}, "notes": ["Each charge's spin was chosen at a k-point that splits degenerate levels, and in PBEsol unless another came close there, so a higher one may be the true one. Only the nearest neighbours are listed, so longer bonds may be left out. An element's sites are numbered in the order in which the structure lists them.", "The remaining notes are on the crystal's structure and ground state.", "In a wide-gap oxide of Ti, V, Nb, Ta, Mo or W, the gap in r²SCAN is typically 0 to 15% below the measured edge of absorption, by our tests."], "caution": "Some of these results are doubtful; see the notes after them.", "structure": {"cell": {"a": 5.137, "c": 27.725}, "sites": [["Li", "3a", 0, 0, 0], ["Li", "3a", 0, 0, 0.248], ["Li", "3a", 0, 0, 0.4984], ["Li", "3a", 0, 0, 0.7486], ["Ta", "3a", 0, 0, 0.3573], ["Nb", "3a", 0, 0, 0.1076], ["Nb", "3a", 0, 0, 0.6077], ["Nb", "3a", 0, 0, 0.8577], ["O", "9b", 0.0099, 0.3783, 0.4732], ["O", "9b", 0.0105, 0.6318, 0.723], ["O", "9b", 0.0101, 0.6316, 0.2232], ["O", "9b", 0.0108, 0.3799, 0.9732]], "relaxed_in": "r²SCAN", "starting_structure": "an ordered model of a disordered alloy, made by putting other elements into a structure from the Materials Project or the Crystallography Open Database and relaxing it with the learned potential PET-OMat"}, "values": {"host_band_gap_eV": 5.11, "stable_charges": [3, 2, 0, -5], "further_charges_may_be_stable": true, "transition_levels": [{"charges": "+3/+2", "above_valence_band_eV": 0.76, "below_conduction_band_eV": 4.35}, {"charges": "+2/0", "above_valence_band_eV": 1.48, "below_conduction_band_eV": 3.64}, {"charges": "0/-5", "above_valence_band_eV": 2.42, "below_conduction_band_eV": 2.69}]}, "ground_state": {"method": "r²SCAN", "program": "our DFT code", "energy_above_hull_meV_per_atom": 1, "magnetic_order": "none"}, "notes_on_the_results": {"notes": ["Charges from +3 to −5 were calculated, in a supercell of 80 atoms whose images lie 10.3 Å apart. There, at one mean-value k-point, away from Γ, VASP relaxed 216 defect structures with PBEsol, and then, with r²SCAN, the best at each charge that the defect held. A relaxation stops, often at its first step in the second functional, once it is predicted to gain under 4 meV more in the first or 8 meV in the second, and that gain is counted. One that runs out of steps may have up to 50 meV left. The size correction (after Kumagai and Oba) uses a static permittivity of 26 to 41 by axis. Each of three sites of Nb had its own search through the charges. The numbers here are for the site Nb3, on which the defect costs least in r²SCAN, to within 0.1 eV, in mid-gap.", "VASP then relaxed the perfect cell and ten of the defect's structures in HSE06, on the same lattice. The perfect cell's atoms moved by up to 0.02 Å, which gained 0.14 eV, and the defect's structures were given the same moves beforehand. The valence-band top is the perfect cell's highest level, moved by r²SCAN's step from its k-point to the true top. The gap of 5.11 eV is HSE06's by our DFT code on r²SCAN's structure, plus the 0.08 eV by which relaxing widened it at the cell's k-point. These values leave out spin–orbit coupling, which narrows the ground state's gap by 0.05 eV.", "With r²SCAN, VASP also relaxed the states that are stable or nearly so in a larger supercell, of 220 atoms whose images lie 13.6 Å apart, and corrected them likewise. That changed their energies by +0.20 eV at +3, +0.14 eV at +2, +0.01 eV at +1, 0.00 eV at 0, −0.02 eV at −1, +0.01 eV at −2, +0.09 eV at −3, +0.11 eV at −4 and +0.16 eV at −5. HSE06 wasn't run in that cell, and its energies at those charges are given the same changes.", "As the Fermi level rises through the gap, the defect's charge goes from +3 to +2, then 0, then −5. (+3/+2) lies 0.76 eV above the valence-band top and 4.35 eV below the conduction-band bottom. (+2/0) lies 1.48 eV above the valence-band top and 3.64 eV below the conduction-band bottom. It takes more than one electron at once (negative U), and there the charge +1 lies 0.24 eV higher. (0/−5) lies 2.42 eV above the valence-band top and 2.69 eV below the conduction-band bottom. It takes more than one electron at once (negative U), and there the charge −1 lies 0.04 eV higher, −2 lies 0.38 eV higher, −3 lies 0.62 eV higher and −4 lies 0.54 eV higher.", "Counting from the valence-band top, the study from r²SCAN's energies, in HSE06's gap of 5.03 eV on r²SCAN's structure, has (+3/+2) at 0.18 eV; (+2/0) at 1.50 eV; (0/−5) at 2.37 eV.", "At a charge of −5, its 6 nearest O (at first 1.87 to 2.12 Å away) move about 0.2 Å outwards. At a charge of 0, with one unpaired electron and 96% of the atoms' spin on three O, one O atom nearby moves 1.8 Å, into the empty site, and then has 2 O at 1.33 Å. At a charge of +2, with one unpaired electron and 83% of the atoms' spin on three O, one O atom nearby moves 2.1 Å, into the empty site, and then has 2 O at 1.28 to 1.49 Å, while one other O atom moves 1.3 Å, and 4 atoms have between them formed 3 O–O bonds of 1.28 to 1.49 Å. At a charge of +3, with two unpaired electrons and 94% of the atoms' spin on four O, one O atom nearby moves 2.0 Å, and then has 1 O at 1.32 Å, while 2 other O atoms move 1.1 to 1.8 Å, and 6 atoms have between them formed 3 O–O bonds of 1.31 to 1.41 Å.", "At a charge of −3 it can rearrange, but the best such structure that was found misses being stable by 0.62 eV where it comes nearest: one O atom nearby moves 2.1 Å, and then has 1 O at 1.43 Å.", "The defect's own relaxation in HSE06 gained 0.49 eV at +3, 0.07 eV at +2, 0.03 eV at +1, 0.03 eV at 0, 0.10 eV at −1, 0.03 eV at −2, 0.03 eV at −3, 0.04 eV at −4 and 0.02 eV at −5.", "The following capture's numbers are only for information, and aren't settled, since one of its two states isn't counted as stable. At a charge of 0 the defect can capture an electron from the conduction-band bottom, which frees 2.65 eV. Its luminescence isn't settled, since with the atoms held the charge of −1 didn't stay on the defect, so these numbers are only for information. The atoms then move, by 6.3 amu^½ Å in mass-weighted distance, and give 2.56 eV to phonons, so the emission peaks at 0.09 eV. Of that relaxation, 0.29 eV is the correction for the cell's size, mostly for the ions' polarisation beyond it. The motion and its forces are only those within the cell. By the forces that set off that motion, the phonons' mean energy is 18 meV, and so the Huang–Rhys factor is 140. That makes the band 0.51 eV wide at half its height in the cold, and 0.87 eV at 300 K. The two states' parabolas cross 0.00 eV up, which is the classical barrier to capture without light. Any error in HSE06's gap passes into these energies. This capture is at the level (0/−1), 2.46 eV above the valence-band top and 2.65 eV below the conduction-band bottom. That isn't among the levels above, since the state at a charge of −1 misses being stable by 0.04 eV where it comes nearest. In that state, with two unpaired electrons and 94% of the atoms' spin on two O, one O atom nearby moves 1.5 Å towards the site, and then has 1 O at 1.21 Å.", "At a charge of −3 or above, the vacancy's holes can bond the anions around it in many ways. So further starting structures brought those anions together, or moved one towards the empty site. The most promising new structures, if any, were also relaxed in r²SCAN, and count where it finds them clearly lower. A still lower one isn't ruled out. At a charge of −5 the correction for the cell's size is 2.1 eV. It takes the charge as a point, and hasn't been tested here at so high a charge, so what rests on that state is less sure than usual.", "The levels on the other sites are only for information, and are from r²SCAN's energies in the first supercell, counted from HSE06's valence-band top. On Nb1 it costs 0.25 eV more in mid-gap, and has (+3/+2) at 0.91 eV; (+2/0) at 1.53 eV; (0/−5) at 2.36 eV. On Nb2 it costs 0.56 eV more in mid-gap, and has (+3/+2) at 0.45 eV; (+2/0) at 1.49 eV; (0/−5) at 2.43 eV.", "The study in r²SCAN has these doubts, which the hybrid hasn't tested. With the Fermi level at the valence-band top, Ta on Nb's site and a distant vacancy of Ta together cost 3.4 eV less, so there this vacancy may turn into such a pair. With the Fermi level at the conduction-band bottom, Li on Nb's site and a distant vacancy of Li together cost 1.4 eV less, so there this vacancy may turn into such a pair.", "In the study in r²SCAN, the last hole at a charge of +3 is bound hardly more deeply, if at all, than one that traps itself in the perfect crystal, which gains 0.73 eV with its self-interaction avoided. So it may belong or pass to the host, and that charge may not be stable. In such a compound of Nb and Ta, HSE06's gap may be too wide as well as too narrow, and the levels' depths err with it."]}, "run_times": {"this_property": ["Our DFT code, r²SCAN single point (20 atoms, 49 k-points): 5 s on 4 vCPUs (AMD EPYC 9R45).", "Our DFT code, HSE06 single point with band energies (20 atoms, 32 k-points, bands at 6 k-points): 65 s on 16 vCPUs (AMD EPYC).", "Our DFT code, r²SCAN single point with band energies (20 atoms, 108 k-points, bands at 4 k-points): 17 s on 4 vCPUs (AMD EPYC).", "Our DFT code, r²SCAN DFPT Γ-point phonons, permittivity and Born charges with their ground state (20 atoms, 49 k-points, further k-points of its own for the field's response): 37 s on 16 vCPUs (AMD EPYC).", "pydefect, finite-size charge corrections, 283 runs: 2 to 6 s each on 4 vCPUs, summing to 11 min.", "Its runs, timed or not, include those on the perfect crystal, and the semilocal search for the defect's structures."]}}